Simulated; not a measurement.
{"material": "amorphous SiO₂/largely crystalline HfO₂ with an oxide layer of 50% Ta and 50% W, at 3.6×10¹⁴ cations/cm²", "family": "thinner and thicker dipole layers between amorphous silica and largely crystalline hafnia", "design": {"dopant": "W", "codopant": "Ta", "share": 50, "cations": 4}, "added_cations_1e14_per_cm2": {"Ta": 1.81, "W": 1.81}, "method": "Learned potentials made this structure. NEP89 quenched the two films, and PET-MAD relaxed them, and then, with every mass set to 25 u, melted the middle of the stack at 5000 K, held it at 3200 K for 4.5 ps, cooled it to 1400 K in 9 ps and then to 100 K, and relaxed it. r²SCAN at 500 eV (PAW, Γ point, dipole correction) then relaxed it for up to 12 steps, towards 0.12 eV/Å. Atoms tagged 0 stayed where the potentials put them, and those tagged 2 moved as one body. The undoped stacks' and crystalline oxides' values were calculated beforehand in the DFT code, with the same PAW files. A threshold shift is the vacuum step of a blank, which is the same stack with a layer of HfO₂, less this stack's. The blank's layer has as many cations as this one. What HSE06 adds to the blank is taken from a blank with eight. No cell was tested for whether bonds still join the silica to the hafnia.", "check_against_measurements": "At this dose the method failed its check. With La, Al and Y, mean shifts from the blank were 0.165 V off, where predicting no shift gives 0.166, though the three came out in the measured order. From the stack with no layer, which wasn't the check's zero, they were 0.05 V off. The measured values were interpolated or scaled from other doses, and the other elements and quantities are unchecked at this one. Measured with Ta alone, in other stacks: about +0.1 V from a cap of unknown dose (Sato et al., VLSI Symposium 2008). No measured shift was compared for W.", "limits": "There is no silicon channel, gate metal or fixed charge, and the layer was put at the interface by hand. The potentials have no explicit long-range electrostatics. PET-MAD's energies favour large dipoles more than r²SCAN's do, so it probably exaggerates differences between layers. The slab's free faces can set its gap. The melt's height is fixed by an assumed volume for each oxide, which the added thickness mostly repeats.", "note": "This is one small glass. Its step scatters from glass to glass by 0.6 to 1.2 V, depending on the layer, so only the mean of many is a prediction. A state's shares are as the DFT code divides it among the atoms, and another division would give other shares.", "zero_of_the_shifts": "The blank only adds HfO₂ to HfO₂, which should shift nothing, yet its vacuum step lies 0.21 ± 0.05 V from that of the stack with no layer, for an unknown cause. So the zero of these shifts is unsure by about that much, and those from the blank were mostly more negative than the measured ones. This layer's mean shift is negative from the blank and positive from the stack with no layer, so the calculation doesn't show which way it moves a threshold.", "threshold_shift_of_all_cells_V": {"mean": -0.165, "standard_error": 0.078, "cells": 126, "mean_from_the_stack_with_no_layer": 0.047}, "r2SCAN": {"vacuum_step_hafnia_less_silica_eV": -1.747, "slab_gap_eV": 3.384, "highest_filled_state_shares": {"O": 0.93, "Si": 0.01, "Hf": 0.03, "W": 0.03, "Ta": 0.01}, "lowest_empty_state_shares": {"O": 0.39, "Si": 0.0, "Hf": 0.05, "W": 0.48, "Ta": 0.08}, "threshold_shift_V": 1.069, "largest_force_left_eV_per_angstrom": 0.073, "dopants": {"Ta": {"effective_coordination_number": 5.26, "oxygen_bond_angstrom": 1.941, "share_of_its_oxygens_on_Si": 0.2, "share_of_its_oxygens_on_Hf": 0.6}, "W": {"effective_coordination_number": 4.59, "oxygen_bond_angstrom": 1.839, "share_of_its_oxygens_on_Si": 0.2, "share_of_its_oxygens_on_Hf": 0.7}}, "Si_O_Si_bridges": 45, "oxygens_on_one_Si": 6, "O_O_bonds": 0}, "structure_from_the_learned_potentials": {"cell_angstrom": [10.5, 10.5, 28.0], "elements": "O Si O Si O O O O O O Si O Si O O O O Si O Si O O O Si O O Si O O O O Si Si Si O O Si O Si O O O O O O O Si Si Si O Si O Si Si O Si O O O O Si O Si Si O O O O O O Si O O Hf O O O O O O O Hf O O Hf O O Hf Hf Hf Hf O O O O O Hf O O O O O Hf O Hf Hf Hf O Hf O Hf Hf O O O Hf O Hf Hf O O O O Hf O O O O O O Hf O O Hf O O Hf O O Hf Hf O O O O O W O O O O W O O O O O Ta Ta", "tags": "100011000101101101011011100110011111000111001110001001111000010000000100112112122211122211122211212112212121122112112112212212222112221121122211111111111111111", "positions_angstrom": [[1.142, 2.931, 10.245], [8.499, 0.38, 6.241], [6.005, 5.307, 7.834], [9.253, 5.872, 6.776], [6.98, 2.038, 11.846], [6.956, 3.685, 9.722], [2.183, 1.842, 8.022], [8.112, 10.235, 7.684], [0.698, 2.908, 6.102], [6.261, 8.969, 9.052], [9.8, 2.844, 6.949], [9.859, 6.086, 10.507], [0.98, 1.775, 9.134], [5.594, 0.103, 7.215], [1.196, 2.123, 12.852], [8.993, 0.513, 10.883], [1.512, 9.627, 7.691], [6.534, 8.472, 10.553], [10.091, 1.973, 8.285], [9.162, 7.266, 9.639], [4.383, 4.151, 9.586], [7.318, 10.379, 5.229], [6.714, 0.98, 9.554], [4.12, 4.591, 11.137], [6.82, 9.769, 11.52], [7.854, 5.862, 5.944], [1.434, 7.113, 5.927], [0.284, 9.502, 12.114], [2.899, 8.223, 9.638], [1.994, 0.681, 5.662], [9.397, 4.352, 7.315], [10.31, 9.484, 13.668], [10.264, 10.01, 10.674], [1.461, 3.295, 11.8], [10.122, 5.571, 17.378], [5.228, 7.723, 11.042], [5.011, 2.874, 6.026], [5.503, 6.865, 5.726], [4.252, 7.87, 5.734], [7.742, 7.416, 10.437], [3.115, 8.595, 12.2], [0.909, 0.377, 9.944], [9.069, 6.907, 8.04], [4.816, 9.271, 5.018], [9.917, 8.696, 9.78], [3.046, 3.648, 11.871], [6.954, 3.603, 11.348], [2.5, 8.381, 8.082], [2.096, 2.129, 6.418], [8.59, 2.023, 6.219], [3.616, 7.658, 10.99], [5.71, 4.23, 5.445], [5.738, 3.947, 8.71], [9.6, 5.271, 11.9], [8.349, 4.24, 11.805], [7.396, 0.715, 11.012], [0.498, 4.535, 12.203], [1.685, 7.072, 7.547], [0.053, 6.23, 5.808], [9.991, 10.393, 5.935], [1.025, 9.971, 6.161], [5.598, 4.384, 11.86], [6.66, 10.376, 8.397], [6.28, 5.552, 6.233], [3.852, 8.416, 7.201], [5.303, 1.534, 5.144], [3.381, 3.003, 5.992], [5.571, 2.79, 7.571], [1.128, 8.597, 5.332], [4.809, 5.079, 15.59], [5.718, 0.02, 5.592], [2.946, 6.941, 5.241], [1.029, 0.6, 16.29], [4.572, 9.203, 17.574], [6.378, 9.221, 21.162], [6.399, 4.841, 17.65], [1.147, 5.359, 19.336], [6.376, 3.974, 21.163], [8.979, 8.638, 13.832], [8.129, 3.648, 22.974], [8.128, 8.899, 22.975], [4.626, 5.088, 21.457], [2.774, 8.131, 17.28], [1.063, 0.134, 19.181], [9.764, 1.573, 18.742], [9.877, 9.222, 21.159], [1.134, 1.206, 22.922], [8.126, 10.337, 21.449], [1.156, 4.036, 17.552], [2.954, 1.515, 18.794], [8.394, 4.426, 17.47], [9.88, 1.247, 20.968], [4.628, 1.206, 22.921], [2.874, 3.975, 21.164], [9.988, 8.418, 17.44], [6.295, 6.934, 13.993], [4.628, 10.336, 21.45], [1.17, 7.944, 19.199], [1.125, 3.646, 22.982], [1.117, 2.611, 19.007], [4.655, 7.878, 19.132], [6.377, 6.498, 20.972], [2.876, 7.752, 22.553], [8.254, 5.422, 19.272], [2.876, 2.499, 22.549], [4.426, 4.251, 17.515], [9.877, 2.501, 22.55], [4.891, 2.549, 18.641], [2.945, 9.035, 14.08], [1.123, 8.899, 22.976], [1.127, 5.086, 21.456], [9.969, 6.866, 18.887], [3.117, 0.09, 17.413], [2.88, 1.252, 20.961], [2.906, 2.918, 17.297], [2.806, 6.774, 18.884], [4.623, 3.646, 22.977], [6.289, 6.537, 18.85], [1.259, 9.445, 17.572], [9.88, 3.971, 21.163], [8.12, 1.209, 22.919], [3.412, 6.058, 11.171], [1.133, 6.458, 22.925], [1.126, 10.338, 21.448], [7.894, 7.87, 18.756], [2.882, 6.502, 20.969], [2.876, 9.226, 21.167], [9.877, 6.498, 20.972], [8.129, 6.458, 22.927], [6.402, 10.258, 17.418], [6.409, 1.243, 18.914], [6.375, 1.248, 20.963], [4.628, 8.895, 22.975], [6.378, 7.75, 22.554], [9.856, 3.045, 17.275], [7.887, 2.609, 18.651], [9.877, 7.754, 22.551], [2.766, 5.439, 17.345], [10.127, 0.55, 14.137], [6.375, 2.5, 22.547], [8.129, 5.088, 21.454], [4.627, 6.455, 22.931], [1.035, 8.83, 14.549], [4.513, 5.321, 19.29], [9.25, 0.379, 17.184], [7.774, 8.337, 15.97], [1.192, 1.481, 14.702], [3.36, 6.926, 14.324], [5.499, 7.229, 16.945], [8.162, 0.052, 19.355], [4.54, 8.846, 15.376], [4.906, 6.824, 15.191], [4.649, 0.082, 19.349], [9.167, 6.179, 13.171], [8.169, 5.577, 15.711], [2.753, 0.574, 14.301], [1.178, 3.121, 15.382], [8.147, 7.022, 14.551], [8.213, 9.354, 17.48]]}, "structure_after_r2SCAN": {"cell_angstrom": [10.5, 10.5, 28.0], "elements": "O Si O Si O O O O O O Si O Si O O O O Si O Si O O O Si O O Si O O O O Si Si Si O O Si O Si O O O O O O O Si Si Si O Si O Si Si O Si O O O O Si O Si Si O O O O O O Si O O Hf O O O O O O O Hf O O Hf O O Hf Hf Hf Hf O O O O O Hf O O O O O Hf O Hf Hf Hf O Hf O Hf Hf O O O Hf O Hf Hf O O O O Hf O O O O O O Hf O O Hf O O Hf O O Hf Hf O O O O O W O O O O W O O O O O Ta Ta", "tags": "100011000101101101011011100110011111000111001110001001111000010000000100112112122211122211122211212112212121122112112112212212222112221121122211111111111111111", "positions_angstrom": [[1.154, 2.961, 10.19], [8.499, 0.38, 6.241], [6.005, 5.307, 7.834], [9.253, 5.872, 6.776], [7.007, 2.021, 11.851], [6.957, 3.669, 9.716], [2.183, 1.842, 8.022], [8.112, 10.235, 7.684], [0.698, 2.908, 6.102], [6.266, 8.969, 9.049], [9.8, 2.844, 6.949], [9.873, 6.014, 10.416], [0.979, 1.764, 9.13], [5.594, 0.103, 7.215], [1.184, 2.043, 12.717], [9.005, 0.441, 10.934], [1.512, 9.627, 7.691], [6.545, 8.462, 10.545], [10.091, 1.973, 8.285], [9.193, 7.256, 9.632], [4.384, 4.148, 9.582], [7.318, 10.379, 5.229], [6.742, 0.966, 9.565], [4.128, 4.577, 11.133], [6.801, 9.753, 11.529], [7.854, 5.862, 5.944], [1.434, 7.113, 5.927], [0.312, 9.448, 12.184], [2.908, 8.21, 9.633], [1.994, 0.681, 5.662], [9.397, 4.352, 7.315], [10.331, 9.474, 13.743], [10.304, 9.976, 10.727], [1.47, 3.28, 11.747], [10.087, 5.303, 17.113], [5.247, 7.689, 11.016], [5.011, 2.874, 6.026], [5.503, 6.865, 5.726], [4.252, 7.87, 5.734], [7.782, 7.438, 10.435], [3.134, 8.604, 12.172], [0.911, 0.383, 9.982], [9.069, 6.907, 8.04], [4.816, 9.271, 5.018], [9.995, 8.657, 9.821], [3.053, 3.63, 11.862], [6.965, 3.584, 11.339], [2.5, 8.381, 8.082], [2.096, 2.129, 6.418], [8.59, 2.023, 6.219], [3.635, 7.643, 10.975], [5.71, 4.23, 5.445], [5.738, 3.947, 8.71], [9.625, 5.243, 11.826], [8.36, 4.224, 11.793], [7.411, 0.687, 11.024], [0.507, 4.508, 12.185], [1.685, 7.072, 7.547], [0.053, 6.23, 5.808], [9.991, 10.393, 5.935], [1.025, 9.971, 6.161], [5.605, 4.355, 11.854], [6.66, 10.376, 8.397], [6.28, 5.552, 6.233], [3.852, 8.416, 7.201], [5.303, 1.534, 5.144], [3.381, 3.003, 5.992], [5.571, 2.79, 7.571], [1.128, 8.597, 5.332], [4.78, 4.84, 15.246], [5.718, 0.02, 5.592], [2.946, 6.941, 5.241], [1.093, 0.776, 16.253], [4.549, 9.005, 17.317], [6.35, 9.01, 20.882], [6.378, 4.613, 17.364], [1.123, 5.18, 19.062], [6.348, 3.763, 20.883], [9.029, 8.612, 13.981], [8.101, 3.437, 22.694], [8.1, 8.689, 22.695], [4.598, 4.878, 21.177], [2.729, 7.954, 16.989], [1.058, -0.084, 18.886], [9.815, 1.333, 18.443], [9.849, 9.012, 20.878], [1.107, 0.995, 22.642], [8.099, 10.126, 21.168], [1.138, 3.832, 17.28], [2.897, 1.274, 18.483], [8.365, 4.173, 17.192], [9.852, 1.037, 20.687], [4.601, 0.995, 22.641], [2.846, 3.764, 20.884], [9.911, 8.061, 17.127], [6.274, 6.79, 13.766], [4.601, 10.125, 21.169], [1.125, 7.761, 18.868], [1.097, 3.435, 22.702], [1.098, 2.42, 18.765], [4.635, 7.678, 18.885], [6.35, 6.288, 20.692], [2.849, 7.541, 22.273], [8.22, 5.178, 18.989], [2.849, 2.288, 22.269], [4.408, 4.045, 17.221], [9.85, 2.291, 22.27], [4.877, 2.339, 18.329], [2.994, 9.016, 14.052], [1.095, 8.688, 22.696], [1.099, 4.876, 21.176], [9.962, 6.606, 18.611], [3.091, -0.147, 17.093], [2.852, 1.041, 20.681], [2.894, 2.719, 17.048], [2.781, 6.604, 18.593], [4.595, 3.435, 22.697], [6.248, 6.295, 18.588], [1.135, 9.254, 17.195], [9.852, 3.76, 20.882], [8.092, 0.998, 22.639], [3.426, 6.046, 11.177], [1.106, 6.248, 22.645], [1.098, 10.128, 21.168], [7.864, 7.645, 18.583], [2.854, 6.291, 20.689], [2.848, 9.016, 20.887], [9.849, 6.287, 20.692], [8.101, 6.247, 22.647], [6.405, 10.064, 17.18], [6.372, 1.055, 18.636], [6.348, 1.038, 20.683], [4.601, 8.685, 22.695], [6.35, 7.539, 22.274], [9.846, 2.798, 16.997], [7.875, 2.354, 18.318], [9.85, 7.543, 22.271], [2.753, 5.24, 17.082], [10.142, 0.555, 14.13], [6.347, 2.29, 22.267], [8.101, 4.877, 21.174], [4.6, 6.245, 22.651], [1.066, 8.911, 14.72], [4.499, 5.106, 19.013], [9.468, -0.039, 16.986], [7.548, 8.093, 15.872], [1.229, 1.494, 14.59], [3.281, 6.849, 14.197], [5.336, 6.931, 16.724], [8.144, -0.163, 19.073], [4.641, 8.721, 15.157], [4.866, 6.6, 14.95], [4.601, -0.12, 19.062], [9.215, 6.259, 13.011], [8.128, 5.406, 15.466], [2.775, 0.55, 14.208], [1.216, 3.188, 15.146], [8.106, 6.918, 14.416], [8.187, 9.095, 17.33]]}, "run_times": ["melt and quench of 2 cells with the learned potential PET-MAD, 64 runs (159 atoms): 2,509 to 5,052 s each on 4 vCPUs (AMD EPYC, Intel Xeon).", "r²SCAN relaxation, 128 runs (159 atoms): 104 to 680 s each on 16 vCPUs (AMD EPYC, Intel Xeon).", "HSE06 single point, 4 runs (159 atoms): 399 to 726 s each on 16 vCPUs (AMD EPYC)."]}